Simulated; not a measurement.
{"formula": "SrSnTe2", "space_group": "P4/mmm", "property": "relaxed structure and formation energy", "method": {"name": "r²SCAN+rVV10", "program": "our DFT code", "known_error": "On compounds with a large volume per atom in our tests, it missed measured formation enthalpies by 0.06 eV per atom and volumes by 1.7% on average. Its competing phases and elements may have used any of our builds. Put on one zero, their energies agreed within 0.13 meV per atom in nine of ten, but about one magnetic run in fifty ended in another state."}, "notes": ["The values with spin–orbit coupling rest on a further run, with no atom moved. All the others leave it out. In our tests on six compounds, our DFT code and VASP differed by 0.01 eV per atom on average in the coupling's effect on the formation energy.", "The hull is built from a list of measured and predicted phases of these elements, in the same method. Most of those were relaxed by a learned potential and then loosely by DFT, which in a few left the potential's cell as it was.", "A label such as Te1 counts that element's sites, in the structure's order.", "The formation energy is relative to fcc Sr (ferromagnetic in r²SCAN+rVV10, unlike the real metal; the moments lower that metal by about 8 meV per Sr atom), grey Sn and trigonal Te.", "Our list of phases has no other structure of this formula, so none was compared.", "Its two gaps alone don't show whether spin–orbit coupling has inverted the bands.", "Without spin–orbit coupling, a narrow gap in r²SCAN+rVV10 of a compound of Sb, Te, Hg or Tl can be too wide as well as too narrow.", "With spin–orbit coupling a gap in r²SCAN+rVV10 is usually too narrow, unless the bands are inverted, so it needn't be nearer the real one than the gap without."], "caution": "Some of these results are doubtful; see the notes after them.", "values": {"formation_energy_eV_per_atom": -1.13, "energy_above_hull_meV_per_atom": 32, "cohesive_energy_eV_per_atom": 3.73, "band_gap_eV": 0.56, "gap_is_direct": true, "least_direct_gap_eV": 0.56, "density_g_per_cm3": 5.54, "volume_Å3_per_atom": 34.59, "magnetic_order": "none", "formation_energy_with_spin_orbit_eV_per_atom": -1.119, "band_gap_with_spin_orbit_eV": 0.32, "least_direct_gap_with_spin_orbit_eV": 0.32, "dimensions_of_bonding": 3, "is_polar": false, "nearest_neighbours_Å": {"Sn–Te": 3.26, "Sr–Te": 3.26}, "neighbours": {"Sr": "6 Te at 3.26 Å [SrTe₆ octahedron]", "Sn": "6 Te at 3.26 Å [SnTe₆ octahedron]", "Te1": "4 Sn at 3.26 Å and 2 Sr at 3.26 Å", "Te2": "4 Sr at 3.26 Å and 2 Sn at 3.26 Å"}, "lowest_mixture_of_other_formulas": [{"formula": "SnTe", "space_group": "Fm-3m", "share_of_atoms": 0.5, "formation_energy_eV_per_atom": -0.283, "structure_is_from": "the Materials Project"}, {"formula": "SrTe", "space_group": "Fm-3m", "share_of_atoms": 0.5, "formation_energy_eV_per_atom": -2.04, "structure_is_from": "the Materials Project"}], "energy_above_that_mixture_meV_per_atom": 32}, "structure": {"cell": {"a": 4.605, "c": 6.525}, "sites": [["Sr", "1a", 0, 0, 0], ["Sn", "1d", 0.5, 0.5, 0.5], ["Te", "1b", 0, 0, 0.5], ["Te", "1c", 0.5, 0.5, 0]], "relaxed_in": "r²SCAN+rVV10", "before_relaxation": {"source": "a calculated one from the Open Quantum Materials Database", "space_group": "P4/mmm", "cell": {"a": 4.642, "c": 6.578}, "sites": [["Sr", "1a", 0, 0, 0], ["Sn", "1d", 0.5, 0.5, 0.5], ["Te", "1b", 0, 0, 0.5], ["Te", "1c", 0.5, 0.5, 0]]}}, "notes_on_the_results": {"notes": ["A learned potential took the relaxation's first steps, and DFT finished it. Its relaxation looked for no distortion of lower symmetry, except any that an order of spins or orbitals brings. A separate calculation of its harmonic phonons, in the same method, gave an imaginary mode. That may mean that the crystal would distort at 0 K. These values are for the structure as given.", "With a gap as narrow as this crystal's, r²SCAN+rVV10 can put the wrong valley lowest, as it does in Ge.", "Through its 6 Te, Sr shares edges with 4 Sr and 8 Sn, and corners with 6 Sr (Sr–Te–Sr 180°). Through its 6 Te, Sn shares edges with 8 Sr and 4 Sn, and corners with 6 Sn (Sn–Te–Sn 180°).", "The relaxed crystal is itself among the listed phases, one from OQMD.", "No moments survive from a start with parallel spins.", "The band gap is direct, at R."]}, "run_times": {"relaxation_and_ground_state": ["The learned potential PET-MAD, first guess at the structure, which DFT may not use (4 atoms): 14 s on 4 vCPUs (Intel Xeon).", "Our DFT code, r²SCAN+rVV10 single point, 2 runs (4 atoms): 5 s (96 k-points) and 7 s (64 k-points, spin-polarised) on 4 vCPUs (AMD EPYC).", "Our DFT code, r²SCAN+rVV10 relaxation, 2 runs (4 atoms): 12 s (150 k-points, 5 steps) and 12 s (256 k-points, 4 steps) on 4 vCPUs (AMD EPYC).", "Our DFT code, r²SCAN+rVV10 single point with band energies, 2 runs (4 atoms, 150 k-points): 6 s (bands at 4 k-points) and 11 s (bands at 90 k-points) on 4 vCPUs (AMD EPYC).", "Our DFT code, r²SCAN+rVV10+SOC single point with band energies (4 atoms, 96 k-points, bands at 10 k-points): 11 s on 4 vCPUs (AMD EPYC).", "Our DFT code, r²SCAN+rVV10+SOC single point with band energies (4 atoms, 96 k-points, with a search for the band edges over many further k-points): 11 s on 16 vCPUs (AMD EPYC).", "Together these used 8.1 vCPU-minutes."]}}